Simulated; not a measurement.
{"formula": "Nb5Ir4Ga", "space_group": "P4/mmm", "property": "optical response and colour of a metal", "method": {"name": "r²SCAN", "program": "dft", "known_error": "In our tests on 21 metals, its reflectance near 633 nm missed the measured one by 4 percentage points in the median, but by 19 to 28 in copper, TiN and AuAl₂, and in an earlier test by 38 in VN."}, "notes": ["The spectrum is that of independent particles, without local fields or spin–orbit coupling. The free electrons' damping isn't calculated, but taken as 0.1 eV. The transitions between bands are smeared by 0.1 eV, and their lifetimes, which would smooth peaks and dips, are left out.", "A reflectance is a flat surface's at normal incidence, and the colour is that of its mirror reflection in daylight. They and ε are means over polarisations. The film is free-standing and has that mean ε, and the sunlight is AM1.5G. The sphere is far smaller than the wavelength, and a value for a range is a mean over photon energy.", "The lowest plasmon is taken as the first energy at which ε₁ rises through zero with an ε₂ under 2, or under 5 if that zero is sharp. The strongest peak of energy loss can lie far higher. Over 8 eV ε₁ often grazes zero, so the plasmon can be many eV wide, and another zero could have counted. Its energy hasn't been tested against measurement."], "structure": {"cell": {"a": 2.861, "c": 19.489}, "sites": [["Nb", "1a", 0, 0, 0], ["Nb", "2g", 0, 0, 0.1985], ["Nb", "2g", 0, 0, 0.3956], ["Ir", "2h", 0.5, 0.5, 0.0986], ["Ir", "2h", 0.5, 0.5, 0.2983], ["Ga", "1d", 0.5, 0.5, 0.5]], "relaxed_in": "r²SCAN", "starting_structure": "a calculated one from the Alexandria database"}, "values": {"unscreened_plasma_energy_of_free_electrons_eV": 5.99, "least_unscreened_plasma_energy_over_polarisations_eV": 4.92, "polarisation_of_plasmon_and_onset": "across c", "lowest_plasmon_eV": 13.72, "interband_onset_eV": null, "reflectance_percent": {"450 nm": 58, "550 nm": 57, "633 nm": 55, "650 nm": 54}, "permittivity_at_633_nm": {"ε1": 13, "ε2": 28}, "interband_ε2": {"0.5 eV": 69, "0.75 eV": 39, "1 eV": 19, "1.25 eV": 16, "1.5 eV": 16, "2 eV": 29, "3 eV": 24, "5 eV": 14}, "colour_CIELAB": {"L*": 80, "a*": -2, "b*": -1, "C*": 2}, "sunlight_absorbed_by_an_opaque_piece_percent": 39, "daylight_through_a_10_nm_film_percent": 13, "width_of_hyperbolic_range_eV": 0.0, "absorption_of_a_small_sphere_in_water_um2_per_um3": {"400 to 700 nm": 8.7, "700 to 1350 nm": 5.7}, "mean_interband_ε2_from_800_to_2500_nm": 28}, "ground_state": {"method": "r²SCAN", "program": "dft", "energy_above_hull_meV_per_atom": 39, "magnetic_order": "none"}, "notes_on_the_results": {"notes": ["The free electrons' plasma energy is 5.99 eV (6.5 across c and 4.9 along c). The plasmon is given for light polarised across c, where the crystal conducts best. That polarisation's ε₁ first rises through zero at 1.37 eV, but with an ε₂ of 18 that is too damped to count as a plasmon. The lowest zero that is sharp, or has little loss, is the plasmon at 13.72 eV.", "Up to 8 eV, the mean ε₂ of the transitions between bands has a local peak of 32 at 2.3 eV. For light polarised across c, the ε₂ of the transitions between bands is already over 1 at 0.3 eV, the lowest energy that is looked at, so no onset is given. A clear window, in which it stays under 1 just above the plasmon, is looked for only where the plasmon lies under 5 eV.", "At 633 nm, depending on the polarisation, it reflects 56% across c and 52% along c, a contrast of 4 points.", "Between 0.5 and 5 eV, a small sphere of it in water absorbs with its most prominent peak at 1.36 eV, where its cross-section for each volume is 8.9 μm² per μm³ and ε is −2.1 + 13i for the polarisation that absorbs most. By 5 eV that cross-section has risen further, to 40. The sphere's plasmon needs ε₁ near −3.5 and a small ε₂.", "From 2.57 eV to 4.32 eV, ε₁ is negative for one polarisation and positive for another. But to count as hyperbolic it has to be larger in size than ε₂ in both, and no such range is 0.05 eV wide. Within that stretch it comes nearest at 3.48 eV, where ε is −5.7 + 22i across c and 5.5 + 21i along c."]}, "run_times": {"this_property": ["r²SCAN single point with independent-particle optics (10 atoms, 484 k-points, 242-point k-mesh for the optics, 171 bands, k·p interpolation between the k-points): 4.2 min on 4 vCPUs (Intel Xeon)."]}}